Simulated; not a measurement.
{"formula": "Ca3Pt3Ge", "space_group": "C2/m", "property": "Bader charges", "method": {"name": "r²SCAN, with Bader's analysis of the density", "program": "our DFT code", "known_error": "In our tests on over 100 crystals, our DFT code's and VASP's mean charges of an element differed by 0.01 e in the median, and by about 0.3 e at most, in perchlorates, where our DFT code's match a calculation with all the electrons."}, "notes": ["Sites are numbered by element in the order of the structure's list, and are given only where an element's atoms differ by 0.05 e or more.", "A Bader charge is not an oxidation state: in a salt it's usually smaller, and in an alloy it also counts how the atoms share the space.", "Our own script averages the atoms' charges, and gives any maximum of the density on a bond between two like atoms of a non-metal or metalloid to those atoms.", "Electrons between the atoms, as in an electride, count as an atom's unless the density has a maximum there.", "The values leave out spin–orbit coupling."], "values": {"mean_charges_e": {"Ca": 1.39, "Pt": -1.45, "Ge": 0.18}, "charges_of_unlike_sites_e": {"Pt1": -1.26, "Pt2": -1.55, "Pt3": -1.54}, "mean_basin_volumes_Å3": {"Ca": 14.0, "Pt": 31.5, "Ge": 17.6}}, "structure": {"cell": {"a": 10.56, "b": 4.251, "c": 14.641, "beta": 110.29}, "sites": [["Ca", "4i", 0.0218, 0, 0.3808], ["Ca", "4i", 0.1043, 0, 0.9251], ["Ca", "4i", 0.2497, 0, 0.2249], ["Pt", "4i", 0.3574, 0, 0.4566], ["Pt", "4i", 0.3859, 0, 0.9217], ["Pt", "4i", 0.4462, 0, 0.7589], ["Ge", "4i", 0.264, 0, 0.5988]], "relaxed_in": "r²SCAN", "starting_structure": "a calculated one from the Alexandria database"}, "ground_state": {"method": "r²SCAN", "program": "our DFT code", "energy_above_hull_meV_per_atom": 68, "magnetic_order": "none"}, "run_times": {"this_property": ["Our DFT code, r²SCAN single point with Bader charges (14 atoms, 288 k-points): 29 s on 16 vCPUs (Intel Xeon)."]}}